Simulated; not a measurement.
{"formula": "CsAuC2", "space_group": "P4/mmm", "property": "effective masses", "method": {"name": "r²SCAN without spin–orbit coupling or phonons, as the bare bands' conductivity masses, averaged over each edge's carriers at 300 K", "program": "The DFT code and BoltzTraP2 26.3.1", "known_error": "In our tests against HSE06 with spin–orbit coupling, r²SCAN's mean masses were 8% off for the electrons of 12 semiconductors and 13% off for the holes of nine, which were mostly too light."}, "notes": ["A carrier's mass is the harmonic mean over directions.", "The distance to the next band is the least at one k-point, among the states within 0.1 eV of the edge.", "Spin–orbit coupling on its heavy atoms can change the masses markedly.", "Spin–orbit coupling splits a degenerate valence top, and can make the holes' density-of-states mass lighter.", "The remaining notes are on the crystal's structure and ground state.", "In an intermetallic compound, boride, carbide or silicide of a transition metal, the gap in r²SCAN can be too wide as well as too narrow.", "With spin–orbit coupling a gap in r²SCAN is usually too narrow, so it needn't be nearer the real one than the gap without."], "structure": {"cell": {"a": 4.787, "c": 5.191}, "sites": [["Cs", "1a", 0, 0, 0], ["Au", "1d", 0.5, 0.5, 0.5], ["C", "2h", 0.5, 0.5, 0.1194]], "relaxed_in": "r²SCAN", "starting_structure": "a calculated one from the Materials Project"}, "values": {"electron_mass_mₑ": 0.43, "electron_masses_by_direction_mₑ": {"in the ab plane": 0.84, "along c": 0.22}, "electron_density_of_states_mass_mₑ": 0.85, "effective_density_of_conduction_states_at_300_K_per_cm3": 2e+19, "conduction_bottom_at": "A", "distance_to_the_next_conduction_band_eV": 0.0, "hole_mass_mₑ": 0.69, "hole_masses_by_direction_mₑ": {"in the ab plane": 3.0, "along c": 0.27}, "hole_density_of_states_mass_mₑ": 4.9, "effective_density_of_valence_states_at_300_K_per_cm3": 2.7e+20, "valence_top_at": "Z", "distance_to_the_next_valence_band_eV": 0.0}, "ground_state": {"method": "r²SCAN", "program": "dft", "energy_above_hull_meV_per_atom": 314, "magnetic_order": "none"}, "notes_on_the_results": {"notes": ["Two bands meet at the conduction bottom, to within 5 meV.", "The valence band comes within 0.02 eV of its top at A too.", "Two bands meet at the valence top, to within 5 meV."]}, "run_times": {"this_property": ["r²SCAN single point with band energies, 6 runs (4 atoms, 5×5×5 k-mesh): from 5 s (bands at 248 k-points) to 12 s (bands at 320 k-points) on 4 vCPUs (Intel Xeon), summing to 48 s.", "BoltzTraP2, band interpolation and Boltzmann transport (4 atoms, 4 bands, 655 irreducible k-points): 35 s on 4 vCPUs (AMD EPYC).", "Together these used 5.5 vCPU-minutes."]}}